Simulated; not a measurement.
{"formula": "TaRu2Zn", "space_group": "P4/mmm", "property": "Mössbauer parameters", "of": {"nucleus": "99Ru"}, "method": {"name": "r²SCAN", "program": "dft", "known_error": "In our tests its isomer shifts missed 11 measured ones by 0.06 mm/s on average, of a range of 1.9."}, "notes": ["The parameters are for atoms at rest. Velocities are for the γ ray of 89.4 keV. The coupling is eQVzz, for the excited level's tabulated quadrupole moment Q of +231 mb (Stone, IAEA, INDC(NDS)-0833, 2021).", "The isomer shift is against Ru metal, from the density at the nucleus by a straight line that is fitted to the measured shifts of 11 sites. Four of those are complex ions, which we calculated in salts of our own choice. We haven't compared this nucleus's calculated couplings with measured ones.", "Spin–orbit coupling is left out, which can move the gradients at and beside Ta. In our tests it moved some heavy elements' by next to nothing, and Bi's in Bi₂Se₃ by over half."], "structure": {"cell": {"a": 4.265, "c": 3.174}, "sites": [["Ta", "1a", 0, 0, 0], ["Ru", "2e", 0, 0.5, 0.5], ["Zn", "1c", 0.5, 0.5, 0]], "relaxed_in": "r²SCAN", "starting_structure": "a calculated one from the Open Quantum Materials Database"}, "values": {"sites": {"Ru": {"isomer_shift_mm_per_s": -0.28, "quadrupole_coupling_mm_per_s": -0.51, "Vzz_1e21_V_per_m2": -6.59, "asymmetry": 0.38, "Vzz_axis": "at right angles to c"}}}, "ground_state": {"method": "r²SCAN", "program": "dft", "energy_above_hull_meV_per_atom": 62, "magnetic_order": "none"}, "notes_on_the_results": {"notes": ["By Löwdin's projections, Ru's d orbitals hold 7.56 electrons, and dxy + dx²−y² − (dxz + dyz)/2 − dz² is −0.19, with z along the axis of Vzz. These counts move charge from anions to cations, so they compare only between sites with like neighbours, and to about 0.03 electron. A positive imbalance makes Vzz more positive, but uneven p orbitals, which aren't counted, often outweigh it.", "The remaining notes are on the crystal's structure and ground state.", "The crystal lies 62 meV per atom above another structure of this formula, one from OQMD in space group P4/mmm too but with its atoms arranged differently."]}, "run_times": {"this_property": ["r²SCAN single point with electric field gradients (4 atoms, 16,900 k-points): 26 s on 16 vCPUs (Intel Xeon).", "r²SCAN single point with electric field gradients (4 atoms, 6,664 k-points): 36 s on 4 vCPUs (Intel Xeon).", "r²SCAN single point (4 atoms, 3,630 k-points): 37 s on 4 vCPUs (Intel Xeon).", "Together these used 12 vCPU-minutes."]}}